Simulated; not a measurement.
{"guest": "Ir", "face": "Mo₃Si(110)", "about": "Ir in place of Si, from the face inwards. That bears on whether it gathers at the face of a growing film of Mo3Si, or is buried in it. The face was cut from the crystal with a = 4.89 Å, with Si outermost.", "method": "Plane-wave PAW DFT in VASP 6.6.1, with its usual datasets at 450 eV. rev-vdW-DF2 made the structures, from the proposals of the learned potential PET-MAD. RPBE, BEEF-vdW and r²SCAN+rVV10 are single points on those, with all lengths scaled to each one's own lattice. The face is an ideal one, in a small cell with no other defect, and energies are electronic unless they say otherwise. The slab is Mo36Si16, 10.1 Å thick with its lowest 16 atoms held, in a cell of 0.68 nm² by 23.9 Å. Its k-mesh is 3×3 for structures and 4×4 shifted for energies, which are extrapolated from a Gaussian smearing of 0.2 eV, and have a dipole correction. The slab's runs have no spin, and each state was tested for a magnet from one start in rev-vdW-DF2. Against rev-vdW-DF2's, lengths are +0.8% in RPBE, +0.4% in BEEF-vdW, -0.2% in r²SCAN+rVV10. The guest is counted from solid Ir, and the atom that it replaces from solid Si, which needn't be in equilibrium with this compound.", "search": "One Si atom was replaced in each of 2 of its planes. At each site, PET-MAD relaxed 32 starts up to 1.5 Å off the site, and DFT the lowest one or two that stayed within 2.4 Å of it and left the other atoms on theirs. Any structure in which whole planes of the film had slid was set aside, even if lower, since these values are for the unfaulted film. The guest may be lower between the atoms, on top of the face, or where a neighbour has filled the site, none of which is sought here, and nor is any barrier.", "known_errors": ["Our check against measurements, mostly quoted ones, had only lone atoms in pure metals, with no halogen and only two on a lattice site. It added the interstitials' zero-point energies. For the deepest H's energy against the enthalpy of solution in the bulk, in 14 cases (H), rev-vdW-DF2 was off by a mean 0.11 eV (24% of their mean size), and by 21% in the changes between them, which met our mark. The first figure is 42% in RPBE, 52% in BEEF-vdW and 23% in r²SCAN+rVV10. For the face's state against the deepest, beside the enthalpy of segregation, in 15 cases (C, S, Si and H), rev-vdW-DF2 was off by a mean 0.29 eV (23% of their mean size), and by 56% in the changes between them, which missed our mark. The first figure is 25% in RPBE, 25% in BEEF-vdW and 30% in r²SCAN+rVV10. Those on a lattice site were off by 0.70 eV (50%) and 0.75 eV (79%), against measurements that we had marked beforehand as weak.", "In random samples, the differences between a case's states and tops moved by a mean 0.01 eV (1% of their mean size) and at most 0.10 eV, in 174 cases, with two more k-points each way in rev-vdW-DF2. Lone atoms' formation energies then moved by a mean 0.01 eV (1% of their mean size) and at most 0.14 eV, in 171 cases. The Bader charges' grid wasn't tested.", "Our DFT code, a second code with its own datasets, differed on the energies between states and tops by a mean 0.02 eV (1% of their mean size) and at most 0.14 eV, in 122 cases, and in r²SCAN+rVV10 by a mean 0.02 eV (1% of their mean size) and at most 0.15 eV, in 122 cases. It didn't repeat the formation energies.", "On lattice sites, a larger slab moved those differences in rev-vdW-DF2 by a mean 0.11 eV (13% of their mean size) and at most 0.53 eV, in 18 cases, and the formation energies by a mean 0.09 eV (5% of their mean size) and at most 0.59 eV, in 20 cases.", "Between the atoms, a larger slab moved those differences in rev-vdW-DF2 by a mean 0.08 eV (4% of their mean size) and at most 0.37 eV, in 9 cases, and the formation energies by a mean 0.05 eV (4% of their mean size) and at most 0.20 eV, in 9 cases.", "With three times the starts, on the same potential, 1 of 119 states and 1 of 15 tops were new or over 0.05 eV lower."], "sites": [{"site_under_the_outermost_atoms_Å": 0.0, "the_guest_lies": "in the site", "formation_energy_eV": {"rev-vdW-DF2": 1.87, "RPBE": 1.71, "BEEF-vdW": 1.69, "r²SCAN+rVV10": 2.07, "range": "0.38 eV, 21% of their mean size", "signs": "agree"}, "energy_over_that_at_3.2_Å_eV": {"rev-vdW-DF2": 0.89, "RPBE": 0.73, "BEEF-vdW": 0.62, "r²SCAN+rVV10": 0.93, "range": "0.31 eV, 39% of their mean size", "signs": "agree"}, "in_rev-vdW-DF2": {"move_off_the_site_Å": 0.18, "height_over_the_clean_face's_outermost_atoms_Å": 0.16, "nearest_neighbours_Å": {"Mo": [2.61, 2.61, 2.64, 2.74, 2.74, 2.86]}, "bader_charge_e": -0.86, "largest_move_of_a_film_atom_Å": 0.08, "it_and_its_neighbours_Å": "Ir 0.00 0.00 0.16; Mo 2.03 1.47 -0.58; Mo -0.71 -2.41 -0.58; Mo 0.76 -0.54 -2.31; Mo -0.69 2.02 -1.56; Mo -2.14 -0.03 -1.56; Mo 2.25 -1.59 -0.60"}}, {"site_under_the_outermost_atoms_Å": 3.2, "the_guest_lies": "in the site", "formation_energy_eV": {"rev-vdW-DF2": 0.98, "RPBE": 0.98, "BEEF-vdW": 1.07, "r²SCAN+rVV10": 1.14, "range": "0.16 eV, 15% of their mean size", "signs": "agree"}, "in_rev-vdW-DF2": {"move_off_the_site_Å": 0.04, "height_over_the_clean_face's_outermost_atoms_Å": -3.19, "nearest_neighbours_Å": {"Mo": [2.68, 2.74, 2.74, 2.74, 2.76, 2.76, 2.77, 2.78, 2.78, 2.78, 2.79, 2.79]}, "bader_charge_e": -1.2, "largest_move_of_a_film_atom_Å": 0.06, "it_and_its_neighbours_Å": "Ir 0.00 0.00 -3.19; Mo -2.08 1.47 -2.37; Mo 0.70 -2.01 -1.47; Mo 2.13 0.01 -1.47; Mo -0.60 0.43 -0.55; Mo -0.72 -2.51 -4.09; Mo 2.12 1.51 -4.09; Mo 2.14 -1.51 -4.09; Mo -2.23 -1.43 -2.34; Mo 0.61 2.58 -2.34; Mo 0.72 -0.51 -5.84; Mo -2.15 0.00 -4.98; Mo -0.72 2.02 -4.98"}}], "run_times": ["rev-vdW-DF2 single points on a crystal at several volumes in VASP, 3 runs (1 to 8 atoms): 359 to 710 s each on 16 vCPUs (AMD EPYC).", "RPBE single points on a crystal at several volumes in VASP, 3 runs (1 to 8 atoms): 23 to 120 s each on 16 vCPUs (AMD EPYC).", "BEEF-vdW single points on a crystal at several volumes in VASP, 3 runs (1 to 8 atoms): 226 to 517 s each on 16 vCPUs (AMD EPYC, Intel Xeon).", "r²SCAN+rVV10 single points on a crystal at several volumes in VASP, 3 runs (1 to 8 atoms): 80 to 455 s each on 16 vCPUs (AMD EPYC).", "a search with the learned potential PET-MAD, 3 runs (52 atoms): 41 to 49 s each on 16 vCPUs (AMD EPYC).", "rev-vdW-DF2 relaxation of a slab in VASP, with the learned potential PET-MAD choosing the steps, 4 runs (52 atoms): 652 to 1,158 s each on 16 vCPUs (AMD EPYC, Intel Xeon).", "rev-vdW-DF2 single point on a slab in VASP, with Bader's charges by critic2, 3 runs (52 atoms): 468 to 709 s each on 16 vCPUs (AMD EPYC, Intel Xeon).", "RPBE, BEEF-vdW and r²SCAN+rVV10 single points on a slab in VASP, 3 runs (52 atoms): 2,108 to 2,922 s each on 16 vCPUs (AMD EPYC).", "rev-vdW-DF2 test for spin in VASP, 3 runs (52 atoms): 1,137 to 2,017 s each on 16 vCPUs (AMD EPYC, Intel Xeon)."]}